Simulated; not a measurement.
{"formula": "C24H32CuN4O6", "space_group": "P-1", "property": "surface energy and band edges", "of": {"face": "(0 1 1)", "termination": "H (out of 3 H), with 2 H (out of 3 H) at 0.28 Å and 2 H at 0.63 Å beneath it as cut"}, "method": {"name": "r²SCAN+rVV10 on a slab, with HSE06 for the band edges that are marked so", "program": "dft", "known_error": "Magnets with a gap are untested, and on ten faces of other crystals ionisation energies were on average 0.8 eV too low in r²SCAN and 0.4 eV off in HSE06, and up to 1.7 and 1.1 too low."}, "notes": ["The slab was started in the crystal's magnetic order, and no other was tried at the face.", "Layers, chains or molecules can stay where the learned potential left them, with forces under the limit, so the outer atoms' moves are unsure.", "The moments are sizes, for each element's outermost atoms, however deep those lie. Each is within a sphere whose radius is about 0.4 of its atom's shortest bond, so a change in that bond at the face changes the value by that alone.", "The cut isn't flat, but goes round some atoms.", "The cut breaks only hydrogen bonds, 2.4 H···O (1.72 Å) per nm², for the two new faces together.", "The slab's atoms weren't shaken in DFT, so any distortion that orders the orbitals at the face may have been missed. In our tests with a U on six faces whose ions have a choice of orbitals, shaking lowered two surface energies, by 12 and 23%.", "The slab is bare and stoichiometric. A learned potential (PET-OMat) chose its cut and starting positions, from which r²SCAN+rVV10 relaxed it, with its middle held. A reconstruction may have been missed.", "The remaining notes are on the crystal's structure and ground state.", "r²SCAN binds monovalent Cu in oxides too weakly against divalent Cu and the metal, by about 0.1 eV for each Cu atom in our test against measurement. So it makes Cu₂O unstable against CuO and Cu, though the real one is stable.", "Without a U, the gap in r²SCAN+rVV10 of a compound with moments on an open d shell can be several times too narrow.", "r²SCAN+rVV10 can choose the wrong magnetic order, or give one to a crystal that really has none."], "caution": "The crystal's structure or ground state is in some doubt; see the notes after the results.", "structure": {"cell": {"a": 6.704, "b": 8.859, "c": 10.928, "alpha": 76.66, "beta": 75.77, "gamma": 71.54}, "sites": [["N", "2i", 0.0175, 0.7699, 0.0504], ["N", "2i", 0.1687, 0.5103, 0.112], ["H", "2i", 0.0103, 0.7174, 0.3305], ["H", "2i", 0.091, 0.745, 0.4628], ["H", "2i", 0.0723, 0.939, 0.573], ["H", "2i", 0.0861, 0.6946, 0.7356], ["H", "2i", 0.1493, 0.4143, 0.3912], ["H", "2i", 0.2292, 0.4414, 0.5247], ["H", "2i", 0.2795, 0.3996, 0.1291], ["H", "2i", 0.2983, 0.1152, 0.4531], ["H", "2i", 0.3285, 0.864, 0.6165], ["H", "2i", 0.296, 0.1277, 0.2019], ["H", "2i", 0.3538, 0.6699, 0.002], ["H", "2i", 0.3629, 0.134, 0.5948], ["H", "2i", 0.3474, 0.7082, 0.253], ["H", "2i", 0.4413, 0.1105, 0.8795], ["H", "2i", 0.4828, 0.5802, 0.6766], ["H", "2i", 0.5305, 0.1368, 0.19], ["Cu", "1a", 0, 0, 0], ["C", "2i", 0.0442, 0.2707, 0.5681], ["C", "2i", 0.0475, 0.4649, 0.8408], ["C", "2i", 0.0739, 0.9708, 0.7586], ["C", "2i", 0.0951, 0.4256, 0.4928], ["C", "2i", 0.143, 0.3004, 0.8807], ["C", "2i", 0.1646, 0.5694, 0.7669], ["C", "2i", 0.1811, 0.963, 0.6208], ["C", "2i", 0.1988, 0.6527, 0.0482], ["C", "2i", 0.235, 0.122, 0.5547], ["C", "2i", 0.3638, 0.2362, 0.8487], ["C", "2i", 0.3839, 0.504, 0.7345], ["C", "2i", 0.4813, 0.34, 0.7748], ["O", "2i", 0.1233, 0.0052, 0.2062], ["O", "2i", 0.1966, 0.9582, 0.8366], ["O", "2i", 0.3809, 0.2016, 0.196]], "relaxed_in": "r²SCAN+rVV10", "starting_structure": "a measured one from the Crystallography Open Database", "slab": {"atoms": 201, "thickness_A": 21.3, "surface_cell": {"a": 6.7, "b": 12.38, "gamma": 89.4}}}, "values": {"surface_energy_J_per_m2": 0.19, "ionisation_energy_eV": 5.08, "electron_affinity_eV": 3.2, "ionisation_energy_hse06_eV": 5.99, "electron_affinity_hse06_eV": 2.09, "gap_at_face_eV": 1.88, "tensile_surface_stress_averaged_over_directions_N_per_m": 0.2, "outer_atoms_move_out_from_slab_middle_A": {"H": 0.07}, "moment_within_spheres_of_topmost_atoms_μB": {"Cu": 0.66}, "their_moment_within_spheres_in_the_crystal_μB": {"Cu": 0.66}}, "ground_state": {"method": "r²SCAN+rVV10", "program": "dft", "energy_above_hull_meV_per_atom": 126, "magnetic_order": "ferromagnetic", "kind_of_order_is_decided_in_this_method": false}, "notes_on_the_results": {"notes": ["Another cut of this face gives 0.25 J/m².", "The remaining notes are on the crystal's structure and ground state.", "Its volume ends 6% smaller than in the measured structure from which it began. The calculation leaves out thermal and zero-point expansion.", "The magnetic order is undecided, since the lowest states are too close to rank with confidence."]}, "run_times": {"this_property": ["The learned potential PET-OMat, first guess at the structure, which DFT may not use (67 atoms): 35 s on 4 vCPUs (AMD EPYC).", "The learned potential PET-OMat, screening and relaxations of candidate slabs, 6 runs: from 8 s (at most 96 atoms) to 22 min (at most 200 atoms, 8 faces) on 16 vCPUs, summing to 38 min.", "r²SCAN+rVV10 relaxation in a fixed cell, 8 runs (spin-polarised, cell with vacuum): from 2.0 min (201 atoms, 4 k-points, 8 steps) to 5.3 min (201 atoms, 6 k-points, 17 steps) on 16 vCPUs (AMD EPYC), summing to 32 min.", "r²SCAN+rVV10 single point, 15 runs (spin-polarised): from 18 s (67 atoms, 24 k-points) to 2.1 min (201 atoms, 6 k-points, cell with vacuum) on 16 vCPUs, summing to 13 min.", "r²SCAN+rVV10 single point with band energies, 5 runs (spin-polarised): from 14 s (67 atoms, 12 k-points, bands at 1 k-point) to 4.5 min (201 atoms, 6 k-points, bands at 17 k-points, cell with vacuum) on 16 vCPUs, summing to 14 min.", "HSE06 single point with band energies (67 atoms, 12 k-points, bands at 3 k-points, spin-polarised): 75 s on 16 vCPUs (AMD EPYC).", "HSE06 single point, 4 runs (134 atoms, spin-polarised, cell with vacuum): from 1.7 min (2 k-points) to 3.2 min (4 k-points) on 16 vCPUs (AMD EPYC), summing to 9.9 min.", "Together these used 29 vCPU-hours.", "These runs were for 4 cuts of its faces together."]}}